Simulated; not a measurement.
{"formula": "Ni5Ga2Ge", "space_group": "I4/mmm", "property": "relaxed structure and formation energy", "method": {"name": "r²SCAN", "program": "dft", "known_error": "On alloys and other crystals with few anions or none in our tests, it missed measured formation enthalpies by 0.05 eV per atom and volumes by 1.5% on average. Its competing phases and elements may have used any of our builds. Put on one zero, their energies agreed within 0.13 meV per atom in nine of ten, but about one magnetic run in fifty ended in another state."}, "notes": ["A learned potential took the relaxation's first steps, and DFT finished it. No distortion of lower symmetry was looked for, except any that an order of spins or orbitals brings, so the crystal may be unstable against one.", "The hull is built from a list of measured and predicted phases of these elements, in the same method. Most of those were relaxed by a learned potential and then loosely by DFT, which in a few left the potential's cell as it was.", "In our tests the cohesive energies of 22 transition metals missed by 0.4 eV per atom on average, and a compound carries its elements' errors in proportion.", "The states at the Fermi level are averaged over about 0.1 eV.", "A label such as Ni1 counts that element's sites, in the structure's order.", "The formation energy is relative to ferromagnetic fcc Ni, α-Ga and diamond Ge.", "Our list of phases has no other structure of this formula, so none was compared."], "values": {"formation_energy_eV_per_atom": -0.264, "energy_above_hull_meV_per_atom": 67, "cohesive_energy_eV_per_atom": 4.37, "band_gap_eV": 0.0, "states_at_fermi_level_per_eV_per_atom": 0.42, "unenhanced_sommerfeld_coefficient_mJ_per_K2_per_mol_of_atoms": 0.99, "density_g_per_cm3": 9.12, "volume_Å3_per_atom": 11.51, "magnetic_order": "none", "dimensions_of_bonding": 3, "is_polar": false, "nearest_neighbours_Å": {"Ni–Ga": 2.46, "Ni–Ge": 2.51, "Ni–Ni": 2.51}, "neighbours": {"Ni1": "8 Ni at 2.51 Å and 4 Ge at 2.59 Å [cuboctahedron]", "Ni2": "4 Ga (2 at 2.46 and 2 at 2.56 Å), 6 Ni (2 at 2.51 and 4 at 2.59 Å) and 2 Ge at 2.51 Å [cuboctahedron]", "Ga": "8 Ni (4 at 2.46 and 4 at 2.56 Å) and 4 Ga at 2.59 Å [cuboctahedron]", "Ge": "12 Ni (8 at 2.51 and 4 at 2.59 Å) [cuboctahedron]"}, "shortest_distances_of_other_pairs_Å": {"Ga–Ge": 3.5, "Ge–Ge": 3.66}, "lowest_mixture_of_other_formulas": [{"formula": "Ni13Ga9", "space_group": "C2/m", "share_of_atoms": 0.458, "formation_energy_eV_per_atom": -0.376, "structure_is_from": "the Materials Project"}, {"formula": "Ni4GaGe", "space_group": "Pmc2_1", "share_of_atoms": 0.375, "formation_energy_eV_per_atom": -0.304, "structure_is_by_analogy": true}, {"formula": "Ni5Ge3", "space_group": "C2/c", "share_of_atoms": 0.167, "formation_energy_eV_per_atom": -0.27, "structure_is_from": "the Materials Project"}], "energy_above_that_mixture_meV_per_atom": 67}, "structure": {"cell": {"a": 3.662, "c": 13.734}, "sites": [["Ni", "2a", 0, 0, 0], ["Ni", "8g", 0, 0.5, 0.1251], ["Ga", "4e", 0, 0, 0.2448], ["Ge", "2b", 0, 0, 0.5]], "relaxed_in": "r²SCAN", "before_relaxation": {"source": "a calculated one from the Alexandria database", "space_group": "I4/mmm", "cell": {"a": 3.708, "c": 13.913}, "sites": [["Ni", "2a", 0, 0, 0], ["Ni", "8g", 0, 0.5, 0.1251], ["Ga", "4e", 0, 0, 0.2451], ["Ge", "2b", 0, 0, 0.5]]}}, "notes_on_the_results": {"notes": ["No lower state came from starting with parallel or opposed spins. The first, coarse run had moments, which died in the relaxation."]}, "run_times": {"relaxation_and_ground_state": ["The learned potential PET-OMat, first guess at the structure, which DFT may not use (8 atoms): 8 s on 4 vCPUs (AMD EPYC).", "r²SCAN single point, 11 runs: from 7 s (8 atoms, 400 k-points, spin-polarised, light settings) to 19 s (16 atoms, 196 k-points, spin-polarised, light settings) on 4 vCPUs, summing to 2.1 min.", "r²SCAN single point (16 atoms, 200 k-points, spin-polarised, light settings): 7 s on 16 vCPUs (AMD EPYC).", "r²SCAN relaxation, 3 runs (8 atoms): from 8 s to 13 s (both of those: 400 k-points, spin-polarised, 6 steps) on 16 vCPUs, summing to 30 s.", "r²SCAN single point with band energies (8 atoms, 512 k-points, bands at 223 k-points): 13 s on 4 vCPUs (AMD EPYC).", "Together these used 20 vCPU-minutes."]}}